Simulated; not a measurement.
{"formula": "C8H8FNO2", "space_group": "P2_1/c", "property": "Bader charges", "method": {"name": "r²SCAN+rVV10, with Bader's analysis of the density", "program": "our DFT code", "known_error": "In our tests on over 100 crystals, our DFT code's and VASP's mean charges of an element differed by 0.01 e in the median, and by about 0.3 e at most, in perchlorates, where our DFT code's match a calculation with all the electrons."}, "notes": ["Sites are numbered by element in the order of the structure's list, and are given only where an element's atoms differ by 0.05 e or more.", "A Bader charge is not an oxidation state: in a salt it's usually smaller, and in an alloy it also counts how the atoms share the space.", "Our own script averages the atoms' charges, and gives any maximum of the density on a bond between two like atoms of a non-metal or metalloid to those atoms.", "The remaining notes are on the crystal's structure and ground state.", "In a crystal of molecules, the gap in r²SCAN+rVV10 was typically 35 to 45% narrower than by G₀W₀ in our tests."], "values": {"mean_charges_e": {"C": 0.31, "H": 0.24, "O": -1.28, "N": -1.18, "F": -0.69}, "charges_of_unlike_sites_e": {"C1": -0.04, "C2": 0.0, "C3": -0.02, "C4": 0.48, "C5": -0.02, "C6": 0.01, "C7": 0.3, "C8": 1.78, "H1": 0.05, "H2": 0.07, "H3": 0.04, "H4": 0.1, "H5": 0.13, "H6": 0.51, "H7": 0.52, "H8": 0.52}, "mean_basin_volumes_Å3": {"C": 9.6, "H": 4.9, "O": 17.0, "N": 12.7, "F": 15.4}}, "structure": {"cell": {"a": 15.44, "b": 4.785, "c": 9.867, "beta": 95.65}, "sites": [["C", "4e", 0.0809, 0.0809, 0.2026], ["C", "4e", 0.1149, 0.6283, 0.6255], ["C", "4e", 0.1356, 0.2327, 0.2956], ["C", "4e", 0.2036, 0.6774, 0.6433], ["C", "4e", 0.2245, 0.1802, 0.3107], ["C", "4e", 0.2603, 0.5283, 0.7348], ["C", "4e", 0.3564, 0.5858, 0.742], ["C", "4e", 0.3965, 0.1071, 0.14], ["H", "4e", 0.0117, 0.1246, 0.1908], ["H", "4e", 0.0743, 0.7444, 0.0539], ["H", "4e", 0.1098, 0.106, 0.8572], ["H", "4e", 0.2661, 0.1981, 0.8835], ["H", "4e", 0.3682, 0.6984, 0.2134], ["H", "4e", 0.3825, 0.6957, 0.9459], ["H", "4e", 0.3946, 0.1558, 0.4196], ["H", "4e", 0.4677, 0.578, 0.8714], ["O", "4e", 0.3824, 0.0399, 0.0164], ["O", "4e", 0.4366, 0.1818, 0.6868], ["N", "4e", 0.4016, 0.5441, 0.8799], ["F", "4e", 0.2364, 0.6182, 0.0694]], "relaxed_in": "r²SCAN+rVV10", "starting_structure": "a measured one from the Crystallography Open Database"}, "ground_state": {"method": "r²SCAN+rVV10", "program": "our DFT code", "energy_above_hull_meV_per_atom": 217, "magnetic_order": "none"}, "run_times": {"this_property": ["Our DFT code, r²SCAN+rVV10 single point with Bader charges (80 atoms, 60 k-points): 60 s on 16 vCPUs (Intel Xeon)."]}}